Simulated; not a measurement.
{"formula": "Na2HfSnTe4", "space_group": "P2/m", "property": "orbital make-up of the electronic states", "method": {"name": "r²SCAN+rVV10, with Löwdin's projections of the states", "program": "our DFT code", "known_error": "In our tests on 61 crystals, our DFT code and VASP agreed within 0.05 eV on a centre and 1 point on a share nine times in ten, but another choice of orbitals often changes a share by 10 to 60% of itself, and typically moves a centre by 0.1 eV, or by 0.3 for an early metal's d and 0.7 for a metal's p."}, "notes": ["Our DFT code projects the states on free atoms' orbitals, made orthogonal by Löwdin's method, and our own script averages over energy, so counts and shares are approximate.", "A shell's centre is the mean energy of the middle 80% of its filled states, over all its element's atoms, and its marks are the means around their 10% and 90% points. Its count includes its share of the bonds, so a formally empty shell has one too.", "Energies are from the Fermi level, and states are counted down to −17 eV. A shell may have gaps between its marks, so its centre is a mean and needn't be a level. Weight in a distant band can pull a mark far out, and the centre too.", "Densities of states are of both spins, and are converged to about 5%, except beside narrow peaks and in dips. Those at the Fermi level are averaged over about 0.1 eV, so beside a steep edge they take in its tail.", "The rest of the states lies in shells that aren't named, such as most elements' outer s, or in no orbital, as between the atoms. Most metals' empty p shells aren't projected on, so their neighbours' counts and shares take in part of that weight.", "These states are calculated without spin–orbit coupling, which would split Hf 5d, Sn 5p and Te 5p."], "caution": "The crystal's structure or ground state is in some doubt; see the notes after the results.", "structure": {"cell": {"a": 7.658, "b": 4.279, "c": 7.691, "beta": 107.84}, "sites": [["Na", "1a", 0, 0, 0], ["Na", "1e", 0.5, 0.5, 0], ["Hf", "1f", 0, 0.5, 0.5], ["Sn", "1g", 0.5, 0, 0.5], ["Te", "2m", 0.2252, 0, 0.7213], ["Te", "2n", 0.2351, 0.5, 0.2702]], "relaxed_in": "r²SCAN+rVV10", "starting_structure": "a calculated one from the Alexandria database"}, "values": {"filled_shells": {"Hf 5d": {"electrons_per_atom": 2.7, "centre_eV": null, "lower_mark_eV": null, "upper_mark_eV": -1.2}, "Sn 5s": {"electrons_per_atom": 1.9, "centre_eV": -6.02, "lower_mark_eV": -9.8, "upper_mark_eV": -0.7}, "Sn 5p": {"electrons_per_atom": 1.9, "centre_eV": null, "lower_mark_eV": null, "upper_mark_eV": -2.0}, "Te 5s": {"electrons_per_atom": 1.8, "centre_eV": -11.48, "lower_mark_eV": -12.2, "upper_mark_eV": -9.3}, "Te 5p": {"electrons_per_atom": 4.7, "centre_eV": -2.96, "lower_mark_eV": -4.9, "upper_mark_eV": -1.3}}, "states_at_the_fermi_level_per_eV_per_atom": 0.04, "mean_states_per_eV_per_atom_in_ranges_from_the_fermi_level": {"−1.5 to 0 eV": 0.26, "−0.3 to 0 eV": 0.053, "0 to 0.3 eV": 0.094, "0 to 1.5 eV": 0.42}, "shares_at_the_fermi_level_percent": {"Hf 5d": 51, "Te 5p": 28, "Sn 5s": 11, "Sn 5p": 1, "Te 5s": 1, "the rest": 9}, "states_at_the_fermi_level_per_eV_per_atom_of_its_element": {"Hf 5d": 0.16, "Sn 5s": 0.034, "Sn 5p": 0.002, "Te 5s": 0.001, "Te 5p": 0.022}}, "ground_state": {"method": "r²SCAN+rVV10", "program": "our DFT code", "energy_above_hull_meV_per_atom": 19, "magnetic_order": "none"}, "notes_on_the_results": {"notes": ["Part of Hf 5d lies far down, among the s bands, which pull its lower mark down to −8.9 eV, and can pull its centre too, which comes out at −3.41 eV, so neither is given as a value.", "Part of Sn 5p lies far down, among the s bands, which pull its lower mark down to −11.5 eV, and can pull its centre too, which comes out at −4.52 eV, so neither is given as a value.", "Within 1.5 eV of the Fermi level the density of states, per eV and atom and averaged over about 0.1 eV, is highest (0.90) at +1.40 eV. Within 1.5 eV of the Fermi level it is lowest (0.027) at −0.05 eV.", "The remaining notes are on the crystal's structure and ground state.", "The ground state's bands, in r²SCAN+rVV10, touch or overlap only slightly, and that functional can close a real gap."]}, "run_times": {"this_property": ["Our DFT code, r²SCAN+rVV10 single point with density of states (8 atoms, 200 k-points, 1,215-point k-mesh for the density of states): 44 s on 16 vCPUs (Intel Xeon)."]}}